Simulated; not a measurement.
{"material": "amorphous SiO₂/largely crystalline HfO₂ with an oxide layer of 75% Ba and 25% Ga", "family": "dipole layers between amorphous silica and largely crystalline hafnia", "design": {"dopant": "Ba", "codopant": "Ga", "share": 25}, "added_cations_1e14_per_cm2": {"Ba": 5.44, "Ga": 1.81}, "method": "Learned potentials made this structure. NEP89 quenched the two films, and PET-MAD relaxed them, and then, with every mass set to 25 u, melted the middle of the stack at 5000 K, held it at 3200 K for 4.5 ps, cooled it to 1400 K in 9 ps and then to 100 K, and relaxed it. r²SCAN at 500 eV (PAW, Γ point, dipole correction) then relaxed it for up to 12 steps, towards 0.12 eV/Å. Atoms tagged 0 stayed where the potentials put them, and those tagged 2 moved as one body. The undoped stacks' and crystalline oxides' values were calculated beforehand in the DFT code, with the same PAW files. A threshold shift is the vacuum step of a blank, which is the same stack with a layer of HfO₂, less this stack's.", "check_against_measurements": "This method missed its check: for six elements, differences between mean shifts were 0.32 V off, where 0.25 was allowed and predicting no change gives 0.44. That supports a large change's direction, and not its size. The other quantities are unchecked. No measured shift was compared for Ba. No measured shift was compared for Ga.", "limits": "There is no silicon channel, gate metal or fixed charge, and the layer was put at the interface by hand. The potentials have no explicit long-range electrostatics. PET-MAD's energies favour large dipoles more than r²SCAN's do, so it probably exaggerates differences between layers. The slab's free faces can set its gap. The melt's height is fixed by an assumed volume for each oxide, which the added thickness mostly repeats.", "note": "This is one small glass. Its step scatters from glass to glass by 0.6 to 1.2 V, depending on the layer, so only the mean of many is a prediction. A state's shares are as the DFT code divides it among the atoms, and another division would give other shares.", "zero_of_the_shifts": "The blank only adds HfO₂ to HfO₂, which should shift nothing, yet its vacuum step lies 0.26 ± 0.05 V from that of the stack with no layer, for an unknown cause. So the zero of these shifts is unsure by about that much, and those from the blank were mostly more negative than the measured ones.", "threshold_shift_of_all_cells_V": {"mean": -0.986, "standard_error": 0.088, "cells": 128, "mean_from_the_stack_with_no_layer": -0.721}, "r2SCAN": {"vacuum_step_hafnia_less_silica_eV": -0.311, "slab_gap_eV": 4.027, "highest_filled_state_shares": {"Si": 0.0, "O": 0.95, "Hf": 0.05, "Ba": 0.0, "Ga": 0.0}, "lowest_empty_state_shares": {"Si": 0.16, "O": 0.64, "Hf": 0.04, "Ba": 0.13, "Ga": 0.03}, "threshold_shift_V": -2.091, "largest_force_left_eV_per_angstrom": 0.051, "dopants": {"Ba": {"effective_coordination_number": 4.65, "oxygen_bond_angstrom": 2.662, "share_of_its_oxygens_on_Si": 0.8, "share_of_its_oxygens_on_Hf": 0.28}, "Ga": {"effective_coordination_number": 3.93, "oxygen_bond_angstrom": 1.842, "share_of_its_oxygens_on_Si": 0.57, "share_of_its_oxygens_on_Hf": 0.57}}, "Si_O_Si_bridges": 40, "oxygens_on_one_Si": 16, "O_O_bonds": 0}, "structure_from_the_learned_potentials": {"cell_angstrom": [10.5, 10.5, 29.0], "elements": "Si O O O O O Si Si Si O O Si O O O O Si O Si O O Si Si O O O Si O O Si O O Si Si O Si O Si O O Si Si Si O O O O O Si O O O O O O O O O Si O O O Si O Si O Si O O O Si O Hf Hf Hf O O O O O O O O O O O O Hf Hf Hf O O Hf Hf Hf O Hf Hf O Hf Hf O O O O O Hf O O O Hf Hf O Hf O O O Hf O Hf O O O O O O O O Hf O O O O O O Hf Hf Hf O Hf O O O O O Ba Ga Ga O O Ba O O O Ba O O Ba Ba Ba O", "tags": "11100010111010010101100000010100011110001100100101010010101101101001010122221122211221111112112221212121112211112111221221111222221221212221112211111111111111111", "positions_angstrom": [[9.52, 4.817, 11.101], [9.015, 5.382, 9.645], [3.976, 9.969, 9.265], [1.648, 9.165, 5.397], [3.771, 7.743, 5.02], [7.476, 1.032, 5.66], [9.471, 1.989, 15.199], [8.667, 5.42, 8.074], [6.947, 6.267, 12.354], [9.684, 3.182, 11.043], [5.376, 3.262, 11.111], [5.131, 8.196, 5.806], [7.605, 2.568, 9.62], [7.151, 5.95, 7.954], [3.136, 3.356, 6.963], [5.759, 6.409, 11.173], [9.757, 3.975, 6.051], [8.213, 5.298, 12.091], [4.71, 3.02, 6.935], [5.565, 7.832, 15.467], [1.973, 4.227, 9.163], [0.182, 9.459, 6.013], [2.316, 7.725, 5.716], [6.136, 0.165, 7.683], [9.752, 8.157, 5.676], [8.655, 4.036, 7.24], [6.038, 0.501, 6.123], [8.215, 1.066, 11.79], [9.465, 2.635, 5.246], [2.73, 0.436, 15.003], [4.958, 1.707, 5.997], [1.26, 6.576, 5.297], [10.224, 6.617, 5.861], [3.394, 9.005, 10.441], [6.154, 5.544, 16.405], [5.96, 2.472, 9.865], [9.367, 8.966, 15.394], [5.891, 5.716, 6.965], [1.317, 1.88, 8.264], [0.708, 3.971, 6.768], [5.589, 10.186, 9.117], [5.331, 6.266, 15.164], [0.189, 0.71, 8.423], [9.818, 6.382, 7.433], [0.927, 4.864, 18.249], [0.458, 9.828, 7.589], [9.933, 0.17, 5.298], [5.832, 0.858, 10.192], [9.016, 1.282, 6.014], [4.121, 10.139, 14.776], [6.062, 6.858, 5.791], [9.996, 0.773, 9.916], [9.345, 1.273, 7.634], [4.539, 5.926, 7.856], [3.47, 7.488, 9.711], [2.402, 7.455, 7.326], [7.261, 7.922, 12.121], [9.585, 5.311, 5.123], [8.754, 1.877, 10.57], [1.46, 9.892, 14.881], [4.741, 8.423, 7.377], [4.594, 8.82, 11.587], [10.408, 9.718, 14.376], [5.104, 2.772, 8.479], [5.966, 8.077, 11.096], [5.697, 9.625, 5.3], [1.774, 3.389, 7.833], [0.3, 5.595, 11.588], [5.662, 4.224, 6.365], [3.923, 5.633, 14.831], [3.788, 7.325, 8.133], [6.358, 8.822, 9.701], [4.439, 4.515, 23.541], [7.939, 9.767, 23.559], [6.189, 1.85, 22.444], [7.939, 0.735, 22.166], [6.247, 7.348, 20.242], [2.826, 9.838, 19.869], [6.191, 8.473, 23.928], [4.44, 3.262, 21.956], [7.943, 8.517, 21.974], [2.716, 1.064, 16.497], [10.434, 9.106, 12.917], [6.187, 5.662, 23.973], [6.186, 0.416, 23.98], [2.663, 2.11, 20.239], [6.13, 4.59, 19.722], [2.656, 6.001, 18.793], [4.51, 8.617, 19.762], [2.585, 0.843, 18.483], [4.451, 7.082, 18.385], [4.439, 0.734, 22.159], [9.75, 6.053, 18.789], [0.937, 3.494, 19.874], [4.439, 9.769, 23.556], [0.939, 0.736, 22.16], [0.939, 4.516, 23.546], [7.916, 3.47, 19.804], [4.441, 8.514, 21.972], [4.366, 3.405, 19.766], [7.938, 4.514, 23.544], [2.633, 4.664, 20.278], [2.689, 0.419, 23.977], [0.933, 2.14, 18.366], [0.886, 10.131, 18.29], [2.732, 7.382, 20.329], [2.691, 7.105, 22.453], [9.686, 3.223, 23.919], [8.001, 2.535, 14.798], [7.882, 2.009, 18.442], [6.315, 6.058, 18.364], [0.98, 8.784, 19.828], [9.692, 8.475, 23.929], [7.968, 8.685, 19.853], [9.695, 2.14, 20.292], [6.211, 9.884, 20.011], [7.94, 5.99, 22.161], [9.688, 1.853, 22.448], [6.553, 0.118, 16.163], [9.691, 7.106, 22.454], [2.691, 5.663, 23.974], [9.688, 9.879, 20.125], [0.947, 7.321, 18.426], [8.081, 9.968, 18.208], [9.696, 4.648, 20.198], [2.69, 3.223, 23.912], [0.934, 3.263, 21.962], [9.69, 0.418, 23.981], [2.689, 1.852, 22.442], [7.939, 3.263, 21.959], [6.4, 5.932, 13.826], [9.689, 5.663, 23.974], [0.941, 5.988, 22.16], [3.888, 4.522, 18.111], [0.94, 8.513, 21.972], [9.75, 0.865, 18.662], [0.939, 9.77, 23.555], [6.19, 7.105, 22.452], [6.188, 3.221, 23.913], [6.213, 0.793, 18.583], [6.173, 2.121, 20.297], [8.194, 4.803, 18.153], [4.44, 5.988, 22.155], [2.689, 8.475, 23.926], [4.488, 1.864, 18.401], [6.236, 1.345, 13.314], [5.095, 9.431, 16.131], [8.265, 10.028, 16.355], [1.962, 9.414, 10.898], [9.414, 1.036, 16.562], [1.075, 1.08, 12.105], [9.93, 0.804, 14.142], [9.668, 7.365, 20.333], [2.698, 1.662, 13.947], [10.213, 8.047, 10.821], [4.68, 9.769, 17.933], [8.011, 7.284, 18.316], [2.494, 3.673, 15.834], [8.516, 4.952, 15.336], [3.288, 4.912, 11.059], [10.475, 3.231, 15.297]]}, "structure_after_r2SCAN": {"cell_angstrom": [10.5, 10.5, 29.0], "elements": "Si O O O O O Si Si Si O O Si O O O O Si O Si O O Si Si O O O Si O O Si O O Si Si O Si O Si O O Si Si Si O O O O O Si O O O O O O O O O Si O O O Si O Si O Si O O O Si O Hf Hf Hf O O O O O O O O O O O O Hf Hf Hf O O Hf Hf Hf O Hf Hf O Hf Hf O O O O O Hf O O O Hf Hf O Hf O O O Hf O Hf O O O O O O O O Hf O O O O O O Hf Hf Hf O Hf O O O O O Ba Ga Ga O O Ba O O O Ba O O Ba Ba Ba O", "tags": "11100010111010010101100000010100011110001100100101010010101101101001010122221122211221111112112221212121112211112111221221111222221221212221112211111111111111111", "positions_angstrom": [[9.617, 4.813, 11.063], [9.05, 5.365, 9.626], [4.035, 9.955, 9.266], [1.648, 9.165, 5.397], [3.771, 7.743, 5.02], [7.476, 1.032, 5.66], [9.793, 2.154, 15.072], [8.667, 5.42, 8.074], [7.073, 6.275, 12.302], [9.746, 3.177, 11.018], [5.437, 3.319, 11.077], [5.131, 8.196, 5.806], [7.65, 2.567, 9.596], [7.151, 5.95, 7.954], [3.136, 3.356, 6.963], [5.87, 6.415, 11.132], [9.757, 3.975, 6.051], [8.33, 5.294, 12.058], [4.71, 3.02, 6.935], [5.8, 7.977, 15.339], [1.98, 4.208, 9.172], [0.182, 9.459, 6.013], [2.316, 7.725, 5.716], [6.136, 0.165, 7.683], [9.752, 8.157, 5.676], [8.655, 4.036, 7.24], [6.038, 0.501, 6.123], [8.191, 1.103, 11.791], [9.465, 2.635, 5.246], [3.071, 0.595, 14.825], [4.958, 1.707, 5.997], [1.26, 6.576, 5.297], [10.224, 6.617, 5.861], [3.47, 8.992, 10.445], [6.538, 5.735, 16.345], [6.008, 2.493, 9.849], [9.718, 9.157, 15.257], [5.891, 5.716, 6.965], [1.317, 1.88, 8.264], [0.708, 3.971, 6.768], [5.637, 10.207, 9.133], [5.597, 6.389, 15.163], [0.189, 0.71, 8.423], [9.818, 6.382, 7.433], [1.407, 4.952, 18.123], [0.458, 9.828, 7.589], [9.933, 0.17, 5.298], [5.852, 0.89, 10.192], [9.016, 1.282, 6.014], [4.492, 10.328, 14.632], [6.062, 6.858, 5.791], [10.016, 0.768, 9.92], [9.345, 1.273, 7.634], [4.539, 5.926, 7.856], [3.494, 7.478, 9.71], [2.402, 7.455, 7.326], [7.402, 7.921, 12.044], [9.585, 5.311, 5.123], [8.786, 1.88, 10.582], [1.804, 10.062, 14.608], [4.741, 8.423, 7.377], [4.681, 8.781, 11.564], [10.712, 9.913, 14.208], [5.104, 2.772, 8.479], [6.073, 8.084, 11.068], [5.697, 9.625, 5.3], [1.774, 3.389, 7.833], [0.408, 5.591, 11.526], [5.662, 4.224, 6.365], [4.184, 5.726, 14.929], [3.788, 7.325, 8.133], [6.438, 8.85, 9.678], [4.909, 4.606, 23.409], [8.409, 9.858, 23.427], [6.658, 1.941, 22.312], [8.409, 0.826, 22.035], [6.714, 7.444, 20.121], [3.259, 9.943, 19.813], [6.66, 8.564, 23.796], [4.91, 3.353, 21.824], [8.412, 8.608, 21.842], [3.056, 1.168, 16.335], [10.611, 9.28, 12.767], [6.656, 5.753, 23.842], [6.655, 0.507, 23.848], [3.143, 2.192, 20.096], [6.603, 4.682, 19.651], [3.128, 6.102, 18.678], [4.933, 8.73, 19.657], [3.097, 0.892, 18.354], [4.916, 7.223, 18.277], [4.909, 0.825, 22.027], [10.216, 6.144, 18.674], [1.414, 3.572, 19.742], [4.908, 9.86, 23.424], [1.408, 0.827, 22.028], [1.408, 4.607, 23.414], [8.385, 3.561, 19.679], [4.911, 8.605, 21.84], [4.835, 3.502, 19.647], [8.407, 4.606, 23.412], [3.099, 4.759, 20.156], [3.158, 0.51, 23.845], [1.417, 2.236, 18.223], [1.368, 10.22, 18.164], [3.19, 7.474, 20.203], [3.16, 7.196, 22.321], [10.155, 3.314, 23.788], [8.302, 2.674, 14.739], [8.335, 2.115, 18.306], [6.767, 6.166, 18.321], [1.431, 8.875, 19.703], [10.162, 8.566, 23.798], [8.432, 8.788, 19.718], [10.168, 2.226, 20.146], [6.644, 9.963, 19.805], [8.409, 6.081, 22.029], [10.158, 1.944, 22.316], [6.882, 0.239, 16.157], [10.16, 7.197, 22.322], [3.16, 5.754, 23.842], [10.148, 9.98, 19.981], [1.409, 7.414, 18.302], [8.548, 10.082, 18.08], [10.17, 4.735, 20.062], [3.16, 3.314, 23.78], [1.404, 3.354, 21.83], [10.16, 0.509, 23.849], [3.159, 1.943, 22.31], [8.408, 3.354, 21.827], [6.574, 5.982, 13.785], [10.158, 5.754, 23.842], [1.41, 6.079, 22.028], [4.398, 4.653, 18.019], [1.409, 8.604, 21.84], [10.238, 0.961, 18.516], [1.408, 9.861, 23.423], [6.659, 7.196, 22.32], [6.657, 3.312, 23.781], [6.664, 0.922, 18.434], [6.633, 2.202, 20.158], [8.628, 4.91, 18.042], [4.91, 6.079, 22.024], [3.159, 8.566, 23.794], [4.953, 2.004, 18.231], [6.338, 1.615, 13.409], [5.385, 9.575, 16.038], [8.628, 10.195, 16.242], [2.042, 9.433, 10.868], [9.824, 1.176, 16.414], [1.381, 1.242, 11.932], [10.264, 1.01, 13.972], [10.134, 7.462, 20.2], [3.048, 1.83, 13.773], [10.269, 8.107, 10.789], [4.906, 9.935, 17.817], [8.474, 7.388, 18.195], [2.744, 3.771, 15.866], [8.818, 5.115, 15.241], [3.364, 4.949, 11.027], [10.776, 3.413, 15.159]]}, "run_times": ["melt and quench of 2 cells with the learned potential PET-MAD, 64 runs (161 atoms): 2,061 to 5,702 s each on 4 vCPUs (AMD EPYC, Intel Xeon).", "r²SCAN relaxation, 128 runs (161 atoms): 118 to 1,322 s each on 16 vCPUs (AMD EPYC, Intel Xeon).", "HSE06 single point, 4 runs (161 atoms): 533 to 965 s each on 16 vCPUs (AMD EPYC, Intel Xeon)."]}